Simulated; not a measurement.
{"formula": "Li2WO3(TeO3)", "space_group": "P2_1/c", "property": "an insulator's quasiparticle gap, with spin–orbit coupling", "method": {"name": "G₀W₀ with spin–orbit coupling, starting from the crystal as relaxed in r²SCAN", "program": "dft", "run_in": "G₀W₀ with spin–orbit coupling", "as_run": ["G₀W₀ from r²SCAN, by the DFT code, on the structure that r²SCAN relaxed in the DFT code, with the screening's full dependence on frequency and without phonons. Each band edge is then moved as spin–orbit coupling moves it in r²SCAN."], "by_quantity": ["band gap, least direct gap: G₀W₀ from r²SCAN, plus r²SCAN's shift by spin–orbit coupling"], "in_general": "One step of many-body perturbation theory corrects the band edges, usually r²SCAN's. With elements beyond Ni, each then moves as spin–orbit coupling moves it in r²SCAN. Excitons and phonons are left out. On 23 heavy-atom crystals it missed measured gaps by 0.2 eV on average and 0.9 at worst, mostly too wide. Beyond those, CsF's was 0.8 too narrow. Copper's filled d levels make gaps about 1 eV too narrow, probably partly because our basis is incomplete. The DFT code calculates the quasiparticle levels, and r²SCAN's with and without the coupling. Our own scripts extrapolate the first in plane waves and k-points, interpolate them onto the crystal's denser bands, and add the coupling's effect.", "caveats": ["No parameter was fitted to measurement, but r²SCAN is G₀W₀'s usual start here because it came nearest to measured gaps in tests, which may have included this crystal."]}, "notes": ["G₀W₀ from r²SCAN, by the DFT code, on the structure that r²SCAN relaxed in the DFT code, with the screening's full dependence on frequency and without phonons. Each band edge is then moved as spin–orbit coupling moves it in r²SCAN."], "caution": "Some of these results are doubtful; see the notes after them.", "values": {"band_gap_by_G₀W₀_plus_r²SCAN's_shift_by_spin–orbit_coupling_in_eV": 5.67, "least_direct_gap_by_G₀W₀_plus_r²SCAN's_shift_by_spin–orbit_coupling_in_eV": 5.69, "excess_of_the_least_direct_gap_over_the_band_gap_by_G₀W₀_plus_r²SCAN's_shift_by_spin–orbit_coupling_in_eV": 0.01}, "structure": {"cell": {"a": 5.39, "b": 12.977, "c": 8.507, "beta": 124.83}, "sites": [["Li", "4e", 0.0423, 0.0674, 0.2391], ["Li", "4e", 0.262, 0.1449, 0.0192], ["W", "4e", 0.4756, 0.0926, 0.7567], ["Te", "4e", 0.1805, 0.7041, 0.932], ["O", "4e", 0.1582, 0.0564, 0.7629], ["O", "4e", 0.1928, 0.6924, 0.7092], ["O", "4e", 0.2214, 0.2486, 0.6917], ["O", "4e", 0.3058, 0.0211, 0.1622], ["O", "4e", 0.314, 0.0928, 0.5087], ["O", "4e", 0.3299, 0.6569, 0.4678]], "relaxed_in": "r²SCAN", "starting_structure": "a measured one from the Crystallography Open Database"}, "notes_on_the_results": {"notes": ["Band gap in G₀W₀, with spin–orbit coupling: 5.67 eV, indirect, from Γ to the zone-boundary point k = (0, 0.5, 0.5). The least direct gap is 5.69 eV, at Γ. Other k-points, in another valley or along a flat band, lie so near an edge in energy that whether the gap is direct is too close to tell. Taken at face value, the conduction band is 0.01 eV higher at Γ than at the zone-boundary point k = (0, 0.5, 0.5). Here k is in the reciprocal axes of the conventional cell. Without the coupling the band gap is 5.79 eV. The steps and the error that follow are of that gap.", "In r²SCAN, G₀W₀'s two edge states lie 4.02 eV apart. With bare exact exchange in place of r²SCAN's exchange and correlation they would lie 13.0 eV apart, so screening takes back 7.2 eV. The quasiparticles' weights Z are 0.78 at the top and 0.80 at the bottom.", "Convergence: 12 k-points, with the screening and the empty bands cut off at 100 eV, give an unconverged 5.68 eV. Extrapolating the mesh, from 8 and 12 points, changes that by −0.01 eV. Extrapolating the basis, by runs with harder PAW files and cutoffs of up to 260 eV on a coarser mesh, and by a remainder that is fitted to higher cutoffs in small cells, changes it by +0.12 eV. An edge lies between the mesh's points, where the correction is interpolated. The numerical error is about ±0.06 eV, mostly from the basis."], "on_the_method": {"caveats": ["An edge lies between the mesh's points, where the correction is interpolated. The numerical error is about ±0.06 eV, mostly from the basis."], "uncertainty_of_the_calculation": {"band gap": "0.06 eV"}}}, "run_times": {"this_calculation": ["G₀W₀@r²SCAN quasiparticle energies with their ground state, 3 runs (40 atoms): from 60 s (12 k-points, 1,253 bands, 100 eV screening cutoff) to 2.7 min (2 k-points, 2,523 bands, 165 eV screening cutoff) on 16 vCPUs, summing to 5.5 min.", "G₀W₀@r²SCAN quasiparticle energies with their ground state, 2 runs (40 atoms, 2 k-points): 58 s (1,253 bands, 100 eV screening cutoff) and 78 s (1,365 bands, 105 eV screening cutoff) on 4 vCPUs.", "G₀W₀@r²SCAN quasiparticle energies with their ground state (40 atoms, 2 k-points, 4,822 bands, 260 eV screening cutoff): 3.3 min on 60 vCPUs (AMD EPYC).", "r²SCAN single point with band energies (40 atoms, 20 k-points, bands at 6 k-points): 18 s on 16 vCPUs (Intel Xeon).", "r²SCAN single point with band energies (40 atoms, 20 k-points, bands at 2 k-points): 24 s on 4 vCPUs (Intel Xeon).", "r²SCAN+SOC single point with band energies (40 atoms, 20 k-points, with a search for the band edges over many further k-points): 52 s on 16 vCPUs (AMD EPYC).", "Together these used 5.2 vCPU-hours."]}}